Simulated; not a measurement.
{"formula": "Sr5Ca6La", "space_group": "Immm", "property": "electric field gradients and quadrupole couplings", "method": {"name": "r²SCAN", "program": "dft", "known_error": "In our tests on 74 crystals, none a known magnet or with a U, 83 quadrupole couplings lay typically 10% from the measured ones, but small ones can be far off, and in four salts with nearly degenerate d orbitals Fe's Mössbauer splittings were mostly 1.6 to 3 times too large."}, "notes": ["The gradients are for atoms at rest. Vzz is the tensor's principal value of largest size. A coupling is the size of eQVzz/h, for the isotope's tabulated quadrupole moment Q (Stone, IAEA, INDC(NDS)-0833, 2021). A site's number counts its element's sites in the structure's order.", "The gradients are those of the magnetic state, whose order, uneven filling of the orbitals or slight distortion can give a site a gradient or an asymmetry that the structure's symmetry forbids. Where it makes a site's atoms differ, the largest is given. An NQR line leaves out the hyperfine field of that order, which would split it.", "The remaining notes are on the crystal's structure and ground state.", "r²SCAN can give a metal moments that are too large, or that the real one lacks, and can choose the wrong order."], "caution": "Some of these results are doubtful; see the notes after them.", "values": {"sites": {"Sr1": {"Vzz_1e21_V_per_m2": -2.3, "asymmetry": 0.52, "isotope": "87Sr", "quadrupole_coupling_size_MHz": 16.9, "highest_NQR_line_MHz": 2.76}, "Sr2": {"Vzz_1e21_V_per_m2": 1.2, "asymmetry": 0.51, "isotope": "87Sr", "quadrupole_coupling_size_MHz": 8.86, "highest_NQR_line_MHz": 1.45}, "Sr3": {"Vzz_1e21_V_per_m2": 1.45, "asymmetry": 0.53, "isotope": "87Sr", "quadrupole_coupling_size_MHz": 10.7, "highest_NQR_line_MHz": 1.74}, "Ca1": {"Vzz_1e21_V_per_m2": -0.63, "asymmetry": 0.68, "isotope": "43Ca", "quadrupole_coupling_size_MHz": 0.618, "highest_NQR_line_MHz": 0.126}, "Ca2": {"Vzz_1e21_V_per_m2": 0.43, "asymmetry": 0.94, "isotope": "43Ca", "quadrupole_coupling_size_MHz": 0.423, "highest_NQR_line_MHz": 0.082}, "La": {"Vzz_1e21_V_per_m2": -2.68, "asymmetry": 0.14, "Vzz_axis": "at 50° to its shortest bond (to Ca)", "isotope": "139La", "quadrupole_coupling_size_MHz": 13.4, "highest_NQR_line_MHz": 2.86}}}, "structure": {"cell": {"a": 6.413, "b": 9.272, "c": 19.377}, "sites": [["Sr", "2a", 0, 0, 0], ["Sr", "4i", 0, 0, 0.3308], ["Sr", "4j", 0.5, 0, 0.1653], ["Ca", "4h", 0, 0.2316, 0.5], ["Ca", "8l", 0, 0.2617, 0.1613], ["La", "2d", 0.5, 0, 0.5]], "relaxed_in": "r²SCAN", "starting_structure": "a calculated one from the Alexandria database"}, "ground_state": {"method": "r²SCAN", "program": "dft", "energy_above_hull_meV_per_atom": 43, "magnetic_order": "antiferromagnetic"}, "notes_on_the_results": {"notes": ["At Sr1, Sr2, Sr3, Ca1 and Ca2, a coarser mesh of k-points may change the gradient by up to a quarter, or by 0.04 × 10²¹ V/m² where it is small.", "Where the asymmetry is near 1, Vzz's sign and axis say little.", "The remaining notes are on the crystal's structure and ground state.", "The crystal's relaxation moved far from the starting structure.", "In its magnetic order, a distortion strains the crystal by up to 0.8% and shifts atoms by up to 0.06 Å, which is averaged out in the structure that is given."]}, "run_times": {"this_property": ["r²SCAN single point with electric field gradients, 2 runs (24 atoms, spin-polarised): 3.8 min (100 k-points) and 7.0 min (200 k-points) on 16 vCPUs (AMD EPYC)."]}}